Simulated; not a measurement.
{"property": "hyperfine couplings of a paramagnetic defect, as ESR and ENDOR would see them", "host": "hafnon, HfSiO₄", "formula": "HfSiO4", "defect": "Co on a site of Hf", "symbol": "Co_Hf", "charge": 1, "spin_S": "3", "method": "Every coupling is calculated by DFT, and not measured, in the plane-wave PAW program VASP 6.6.1 (a patched build), with the tensors as in Szász, Hornos, Marsman and Gali (Phys. Rev. B 88, 075202). Each is under its method's name: the screened hybrid HSE06; DD-PBE0, an unscreened hybrid with a share of 1/ε∞ = 0.269 of exact exchange (with ε∞ from r²SCAN in our DFT code); the meta-GGA r²SCAN; or the GGA PBEsol. With less exact exchange a trapped carrier tends to spread further. The cell has 180 sites, on r²SCAN's lattice from our DFT code, with the Γ point alone, a cutoff of 400 eV and the PAW files Co_pv, Hf_sv, O and Si_GW. The starting structure and the spin came from an earlier search over sites, shapes and spins, in r²SCAN and HSE06 in our DFT code. HSE06 relaxed it at that spin, aiming at forces under 0.05 eV/Å. Each method was then made self-consistent at that one structure and spin, from HSE06's orbitals. The contact term includes VASP's perturbative term for the core's polarisation at Co and O, which VASP finds with a GGA's potential in every method. It leaves out the frozen core's polarisation at Hf and Si. No quadrupole coupling is given for Hf, as the field gradient there depends too much on the PAW file or on spin–orbit coupling. No zero-field splitting is given, since this method can't give one for spins on heavier atoms or on separate anions. The calculation is scalar-relativistic, with no spin–orbit coupling, and so has no g shift and no orbital term. It has no vibrations either. Nuclear spins, moments and abundances are from EasySpin's table, after Stone (IAEA INDC(NDS)-0658 and 0650).", "lab_check": "For transition-metal guests' own nuclei, the method missed its check against 28 measured couplings: HSE06's median error in a coupling's size was 39%, with 8 within 30%. DD-PBE0's was 39%, r²SCAN's 51% and PBEsol's 48%. Even the 16 d³ and d⁵ ions of V to Fe, which have little orbital moment, were all too small in size in HSE06, by 30 to 57%. The 5 d⁷ and d⁸ ions of Co, Ni and Cu, whose orbital term is left out, were all too large, by 15 to 216%. For nuclei other than transition-metal guests' own, the method passed its check against 73 measured couplings of 45 centres: HSE06's median error in a coupling's size was 7%, with 65 within 30%. DD-PBE0's was 7%, r²SCAN's 10% and PBEsol's 19%. HSE06's median error in 16 measured quadrupole couplings' sizes was 8%, and 58 of 71 centres had the point group of their source's model. Signs weren't checked, and many of the measured values were read from abstracts or from others' tables. Another 8 measured centres have no finished calculation.", "known_error": "In tests in HSE06 on a few centres, the largest coupling of the atom with the most spin changed by up to 7% in a cell twice as large (5 centres, in SiC, AlN, Si₃N₄ and HfO₂), by up to 3% with a higher cutoff and finer grids (9 centres), and by under 1% when relaxed further (10). In the first two of those tests, weaker couplings changed by up to 11% and 6%. All of those were at the Γ point. For five more centres in smaller cells of InGaZnO₄, In₂O₃ and ZnO, three of them at a mean-value point, the higher cutoff and finer grids changed none by over 4%. In narrower gaps the spin reaches further, and the errors are larger: for Se⁺ in Si, in PBEsol, 512 sites on a mesh changed the nearest Si's coupling by about 20%, and a weaker one by over a factor of two. Each PAW file was tested on a few small radicals or free ions, against all-electron X2C in PySCF in the same functional, with the coupling's operator by our own code. Each isotope below has VASP's error in a for the worst test with s-like spin, and for the worst with pure p or d spin, whose a comes from polarisation alone, where there was such a test. Those errors are percentages of the all-electron HSE06 value, and a positive one lies on the side away from zero. With p or d spin, much of r²SCAN's and PBEsol's difference from HSE06 in a is this error in the core's treatment, so b and the atoms' spins compare the functionals more fairly. The field gradients weren't tested in that way. Quadrupole couplings of B, Zn, Ga, Ge and In may be somewhat off. Searching 47 defects again, with three times the random moves, found a state that was over 0.1 eV lower at 5 of their 154 stable charges (3%), all in oxides.", "definitions": "Couplings are for H = S·A·I, with the state's whole spin S, and include the sign of the isotope's magnetic moment. The isotropic part a is the contact term. The axial part b is half of the dipolar principal value of largest size, so an axial tensor has a + 2b along its axis and a − b across it. At g = 2, 28.0 MHz splits a line by 1 mT. Vzz is the electric field gradient's principal value of largest size, and η is |Vxx − Vyy|/|Vzz|. In the methods other than HSE06, b and Vzz are from the principal values whose axes lie nearest to HSE06's. An atom's spin is the net spin, in electrons, of all the space that is nearer to it than to any other atom, so a vacancy's is shared among its neighbours. The parts by angular momentum are those within its PAW sphere, which misses much of a diffuse orbital and can take in some of a neighbour's. Places are in Å from the defect's middle. They and the axes are in the Cartesian frame of the primitive cell below. A small v is a vacancy.", "notes": ["The search met a lower state, at this charge or another, in which the host had rearranged further or another defect had formed. That state wasn't taken as a start.", "Another state, with Sz = 1, was close in energy or lower, and its relaxation in VASP didn't finish, so it may be the ground state.", "Spin lies in the d shell of Co. Except in high-spin d⁵ and octahedral d³, the missing orbital term can change its couplings by up to a factor of three, or even their sign."], "structure_in_HSE06": {"in_words": "One Co lies 0.35 Å from an 8-fold site of Hf, with 7 O at 1.93 to 2.44 Å.", "atoms_as_element_x_y_z_spin": ["Co 0.00 0.00 0.00 3.24", "O -0.10 1.82 -0.65 0.16", "O 1.96 -0.19 0.13 0.12", "O -0.09 1.06 1.72 0.14", "O -2.09 -0.20 0.05 0.10", "O -0.08 -1.39 1.62 0.13", "O -0.11 -2.21 -0.76 0.87", "O 1.07 -0.20 -2.18 0.13", "Si -0.08 -0.20 2.74 0.00", "O -1.43 -0.37 -2.45 0.73"]}, "spin_on_all_atoms_by_element": {"HSE06": {"Co": 3.24, "Hf": -0.02, "O": 2.79, "Si": 0.0}, "DD-PBE0": {"Co": 3.25, "Hf": -0.02, "O": 2.77, "Si": 0.0}, "r²SCAN": {"Co": 3.15, "Hf": -0.02, "O": 2.88, "Si": -0.01}, "PBEsol": {"Co": 3.07, "Hf": -0.01, "O": 2.92, "Si": 0.02}}, "isotopes": {"⁵⁹Co": {"I": "7/2", "γ/2π_MHz/T": 10.077, "Q_barn": 0.42, "natural_abundance_percent": 100.0, "tests_on_radicals": {"with pure d spin": {"all_electron_a_in_HSE06_MHz": -307, "VASP's_error_percent": {"HSE06": 6, "r²SCAN": 34, "PBEsol": 7}}}}, "¹⁷O": {"I": "5/2", "γ/2π_MHz/T": -5.774, "Q_barn": -0.0256, "natural_abundance_percent": 0.038, "tests_on_radicals": {"with s-like spin": {"all_electron_a_in_HSE06_MHz": -275, "VASP's_error_percent": {"HSE06": 3, "r²SCAN": 15, "PBEsol": 6}}, "with pure p spin": {"all_electron_a_in_HSE06_MHz": -58.8, "VASP's_error_percent": {"HSE06": 5, "r²SCAN": 69, "PBEsol": 19}}, "VASP's_error_in_b_in_HSE06_percent": 2}}, "²⁹Si": {"I": "1/2", "γ/2π_MHz/T": -8.465, "natural_abundance_percent": 4.6832, "tests_on_radicals": {"with s-like spin": {"all_electron_a_in_HSE06_MHz": -416, "VASP's_error_percent": {"HSE06": 1, "r²SCAN": -5, "PBEsol": 2}}, "with pure p spin": {"all_electron_a_in_HSE06_MHz": -145, "VASP's_error_percent": {"HSE06": 3, "r²SCAN": -15, "PBEsol": 8}}, "VASP's_error_in_b_in_HSE06_percent": -1}}, "¹⁷⁷Hf": {"I": "7/2", "γ/2π_MHz/T": 1.728, "Q_barn": 3.37, "natural_abundance_percent": 18.6, "tests_on_radicals": {"with pure d spin": "none", "with s-like spin": {"all_electron_a_in_HSE06_MHz": 511, "VASP's_error_percent": {"HSE06": 10, "r²SCAN": 10, "PBEsol": 12}}, "VASP's_error_in_b_in_HSE06_percent": -7}}}, "about_the_shells": "No symmetry was imposed on the runs. The approximate point group has those of the crystal's operations that keep the nearby atoms within 0.07 Å (0.2 Å in a flexible network, if its bonds match), and the main spins and their couplings within 15%, in HSE06 or on a mesh if one was run. Spins and tensors are averaged over it, since the supercell and its k-point often have less symmetry than the defect. Where they split like nuclei by more than that, the group found is too low. A shell is the nuclei of one element that lie about as far from the defect's middle and whose principal values match within about 5% of the largest, by symmetry or by chance. Its values are their mean, and its place, neighbours and axis are those of one of them. Only the defect's own atoms, those with the most spin and the most strongly coupled are given, and none that lies nearly as close to the defect's image in the next cell. The values are for one frozen structure, whose spin can be gathered on fewer atoms than ESR finds. A real centre that hops or tunnels between like distortions shows their average, and one on another of the host's sites may differ.", "approximate_point_group": "C1", "shells": [{"nucleus": "⁵⁹Co", "count": 1, "role": "the defect's own and the one with the most spin in HSE06", "place_Å": "0.00 0.00 0.00", "neighbours": "5 O at 1.93 to 2.13 Å", "spin_on_each_atom": {"HSE06": 3.236, "DD-PBE0": 3.254, "r²SCAN": 3.147, "PBEsol": 3.072}, "spin_in_its_sphere_in_HSE06": {"p": 0.008, "d": 3.196}, "isotropic_a_MHz": {"HSE06": -117, "DD-PBE0": -119, "r²SCAN": -101, "PBEsol": -94.5}, "core's_part_of_a_in_HSE06_MHz": -141, "axial_b_MHz": {"HSE06": 29.5, "DD-PBE0": 29.8, "r²SCAN": 20.4, "PBEsol": 10.4}, "principal_values_in_HSE06_MHz": [-161, -132, -57.8], "axis_of_b_in_HSE06": "0.23 0.92 -0.33", "quadrupole_coupling_eQVzz/h_MHz": {"HSE06": 201, "DD-PBE0": 204, "r²SCAN": 132, "PBEsol": 57.0}, "η_in_HSE06": 0.55}, {"nucleus": "¹⁷O", "count": 1, "place_Å": "-0.11 -2.21 -0.76", "from_the_nearest_atom_with_the_most_spin_Å": 2.34, "neighbours": "1 Si at 1.72 Å and 1 Hf at 2.41 Å", "spin_on_each_atom": {"HSE06": 0.871, "DD-PBE0": 0.885, "r²SCAN": 0.716, "PBEsol": 0.548}, "spin_in_its_sphere_in_HSE06": {"s": 0.016, "p": 0.699}, "isotropic_a_MHz": {"HSE06": -14.0, "DD-PBE0": -14.2, "r²SCAN": -21.2, "PBEsol": -13.0}, "core's_part_of_a_in_HSE06_MHz": 18.4, "axial_b_MHz": {"HSE06": -20.5, "DD-PBE0": -20.9, "r²SCAN": -16.1, "PBEsol": -9.54}, "principal_values_in_HSE06_MHz": [-55.0, 8.13, 4.91], "axis_of_b_in_HSE06": "0.99 0.07 -0.08", "quadrupole_coupling_eQVzz/h_MHz": {"HSE06": -13.5, "DD-PBE0": -13.8, "r²SCAN": -9.64, "PBEsol": -4.2}, "η_in_HSE06": 0.46}, {"nucleus": "¹⁷O", "count": 1, "place_Å": "-1.43 -0.37 -2.45", "from_the_nearest_atom_with_the_most_spin_Å": 2.86, "neighbours": "1 Si at 1.67 Å and 1 Hf at 2.15 Å", "spin_on_each_atom": {"HSE06": 0.734, "DD-PBE0": 0.749, "r²SCAN": 0.614, "PBEsol": 0.494}, "spin_in_its_sphere_in_HSE06": {"s": 0.011, "p": 0.61}, "isotropic_a_MHz": {"HSE06": -8.05, "DD-PBE0": -8.34, "r²SCAN": -13.1, "PBEsol": -3.43}, "core's_part_of_a_in_HSE06_MHz": 16.2, "axial_b_MHz": {"HSE06": -19.3, "DD-PBE0": -19.7, "r²SCAN": -16.1, "PBEsol": -11.1}, "principal_values_in_HSE06_MHz": [-46.7, 11.6, 10.9], "axis_of_b_in_HSE06": "0.49 0.32 0.81", "quadrupole_coupling_eQVzz/h_MHz": {"HSE06": -12.4, "DD-PBE0": -12.7, "r²SCAN": -9.5, "PBEsol": -5.52}, "η_in_HSE06": 0.65}, {"nucleus": "¹⁷O", "count": 1, "place_Å": "-0.10 1.82 -0.65", "from_the_nearest_atom_with_the_most_spin_Å": 1.93, "neighbours": "1 Si at 1.64 Å, 1 Co at 1.93 Å and 1 Hf at 2.28 Å", "spin_on_each_atom": {"HSE06": 0.157, "DD-PBE0": 0.154, "r²SCAN": 0.187, "PBEsol": 0.213}, "spin_in_its_sphere_in_HSE06": {"s": 0.012, "p": 0.131}, "isotropic_a_MHz": {"HSE06": -16.5, "DD-PBE0": -16.5, "r²SCAN": -18.3, "PBEsol": -16.4}, "core's_part_of_a_in_HSE06_MHz": 3.41, "axial_b_MHz": {"HSE06": -1.89, "DD-PBE0": -1.92, "r²SCAN": -1.77, "PBEsol": -1.41}, "principal_values_in_HSE06_MHz": [-20.3, -16.5, -12.8], "quadrupole_coupling_eQVzz/h_MHz": {"HSE06": -4.1, "DD-PBE0": -4.13, "r²SCAN": -3.81, "PBEsol": -3.62}, "η_in_HSE06": 0.6}, {"nucleus": "¹⁷O", "count": 1, "place_Å": "-0.09 1.06 1.72", "from_the_nearest_atom_with_the_most_spin_Å": 2.03, "neighbours": "1 Si at 1.62 Å, 1 Co at 2.03 Å and 1 Hf at 2.11 Å", "spin_on_each_atom": {"HSE06": 0.144, "DD-PBE0": 0.142, "r²SCAN": 0.169, "PBEsol": 0.2}, "spin_in_its_sphere_in_HSE06": {"s": 0.008, "p": 0.125}, "isotropic_a_MHz": {"HSE06": -9.46, "DD-PBE0": -9.51, "r²SCAN": -10.6, "PBEsol": -8.51}, "core's_part_of_a_in_HSE06_MHz": 3.43, "axial_b_MHz": {"HSE06": -4.57, "DD-PBE0": -4.56, "r²SCAN": -4.64, "PBEsol": -4.54}, "principal_values_in_HSE06_MHz": [-18.6, -5.14, -4.63], "axis_of_b_in_HSE06": "-0.01 0.51 0.86", "quadrupole_coupling_eQVzz/h_MHz": {"HSE06": 4.02, "DD-PBE0": 4.01, "r²SCAN": 3.56, "PBEsol": 3.34}, "η_in_HSE06": 0.25}, {"nucleus": "¹⁷O", "count": 1, "place_Å": "1.96 -0.19 0.13", "from_the_nearest_atom_with_the_most_spin_Å": 1.97, "neighbours": "1 Si at 1.63 Å, 1 Co at 1.97 Å and 1 Hf at 2.25 Å", "spin_on_each_atom": {"HSE06": 0.12, "DD-PBE0": 0.117, "r²SCAN": 0.151, "PBEsol": 0.186}, "spin_in_its_sphere_in_HSE06": {"s": 0.01, "p": 0.102}, "isotropic_a_MHz": {"HSE06": -12.8, "DD-PBE0": -12.8, "r²SCAN": -14.0, "PBEsol": -12.9}, "core's_part_of_a_in_HSE06_MHz": 2.66, "axial_b_MHz": {"HSE06": 2.01, "DD-PBE0": 1.97, "r²SCAN": 2.36, "PBEsol": 2.51}, "principal_values_in_HSE06_MHz": [-16.7, -12.9, -8.82], "quadrupole_coupling_eQVzz/h_MHz": {"HSE06": -3.09, "DD-PBE0": -3.12, "r²SCAN": -2.72, "PBEsol": -2.74}, "η_in_HSE06": 0.95}, {"nucleus": "²⁹Si", "count": 1, "place_Å": "-0.02 -0.23 -3.34", "from_the_nearest_atom_with_the_most_spin_Å": 3.34, "neighbours": "4 O at 1.59 to 1.67 Å", "spin_on_each_atom": {"HSE06": -0.011, "DD-PBE0": -0.011, "r²SCAN": -0.012, "PBEsol": -0.005}, "spin_in_its_sphere_in_HSE06": {"s": -0.004, "p": -0.009, "d": -0.002}, "isotropic_a_MHz": {"HSE06": 4.84, "DD-PBE0": 4.88, "r²SCAN": 4.88, "PBEsol": 3.7}, "axial_b_MHz": {"HSE06": -0.26, "DD-PBE0": -0.26, "r²SCAN": -0.25, "PBEsol": -0.26}, "principal_values_in_HSE06_MHz": [5.23, 4.95, 4.33], "axis_of_b_in_HSE06": "-0.22 -0.11 0.97"}, {"nucleus": "¹⁷⁷Hf", "count": 1, "place_Å": "-3.45 -0.19 -1.75", "from_the_nearest_atom_with_the_most_spin_Å": 3.87, "neighbours": "8 O at 2.07 to 2.28 Å", "spin_on_each_atom": {"HSE06": -0.011, "DD-PBE0": -0.011, "r²SCAN": -0.01, "PBEsol": -0.006}, "spin_in_its_sphere_in_HSE06": {"s": -0.001, "p": -0.001, "d": -0.011}, "isotropic_a_MHz": {"HSE06": -3.09, "DD-PBE0": -3.1, "r²SCAN": -3.0, "PBEsol": -2.27}, "axial_b_MHz": {"HSE06": -0.11, "DD-PBE0": -0.11, "r²SCAN": -0.1, "PBEsol": -0.09}, "principal_values_in_HSE06_MHz": [-3.32, -3.05, -2.92], "axis_of_b_in_HSE06": "-0.69 0.20 0.70"}], "agreement_between_methods": {"about": "Each is against HSE06. The overlap is 1 − Σ|s − s′|/Σ(|s| + |s′|) over all atoms, and is 1 where their spins are the same. The counts and the mean are over the shells above that have a principal value of 5 MHz or more in HSE06, and the mean is of the changes' sizes, in the principal value whose axis lies nearest to that of HSE06's largest. DD-PBE0 has nearly HSE06's share of exact exchange in this host, so their agreement is little test.", "DD-PBE0": {"overlap_of_the_atoms'_spins": 0.99, "shells_with_the_same_sign_of_a": "7 of 7", "same_strongest_shell": true, "mean_change_in_the_largest_principal_value_percent": 1}, "r²SCAN": {"overlap_of_the_atoms'_spins": 0.94, "shells_with_the_same_sign_of_a": "7 of 7", "same_strongest_shell": true, "mean_change_in_the_largest_principal_value_percent": 7}, "PBEsol": {"overlap_of_the_atoms'_spins": 0.88, "shells_with_the_same_sign_of_a": "7 of 7", "same_strongest_shell": true, "mean_change_in_the_largest_principal_value_percent": 21}}, "host_crystal": {"space_group": "I4_1/amd", "primitive_cell_Å": ["3.2906 3.2906 2.9854", "-3.2906 -3.2906 2.9854", "3.2906 -3.2906 -2.9854"], "supercell_matrix": [[3, 1, 1], [-1, 0, 2], [-2, -3, -2]], "nearest_image_Å": 13.7}, "run_times": ["a rough start in PBEsol or PBEsol+U, an HSE06 relaxation, and the couplings in HSE06 and then in the three other methods, in VASP (180 atoms): 19,608 s on 16 vCPUs (Intel Xeon).", "an HSE06 relaxation and hyperfine couplings in VASP, with no result as it passed its time limit: 60,004 s on 16 vCPUs (AMD EPYC)."]}